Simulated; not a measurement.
{"formula": "KLaPdO3", "space_group": "C2/m", "property": "infrared spectrum", "method": {"name": "r²SCAN, from the harmonic vibrations at Γ and the Born charges", "program": "dft", "known_error": "In our tests of r²SCAN on 200 measured infrared and Raman lines of 41 crystals, half of the frequencies were within 1.6% and nine in ten within 7%, soft ones worst, but no intensity was compared with a measurement."}, "notes": ["By symmetry, the optical modes are 12Ag + 6Bg, seen in Raman spectra alone; and 5Au + 10Bu, seen in infrared spectra alone.", "Only a few kinds of bond are examined in naming a mode's motion, so it may also stretch others.", "The lines are at their harmonic, transverse frequencies. Stability away from Γ wasn't calculated. Intensities are areas, averaged over directions and for a mole of the formula as it's written. A relative one has the largest as 100, and is null where symmetry forbids the line. Brackets give the direction of the field that is absorbed. Only the main shares of the kinetic energy are given."], "caution": "Some of these results are doubtful; see the notes after them.", "values": {"infrared_active_lines": 15, "strongest_line_cm-1": 607, "its_intensity_km_per_mol": 1120, "total_intensity_km_per_mol": 3967, "highest_polar_longitudinal_frequency_cm-1": 689, "lines": [{"frequency_cm-1": 87, "symmetry": "Bg", "relative_intensity": null, "raman_active": true, "kinetic_energy": "La 53%, K 24%, Pd 17%"}, {"frequency_cm-1": 93, "symmetry": "Ag", "relative_intensity": null, "raman_active": true, "kinetic_energy": "La 68%"}, {"frequency_cm-1": 97, "symmetry": "Au (∥ b)", "relative_intensity": 0, "raman_active": false, "kinetic_energy": "K 75%, La 25%"}, {"frequency_cm-1": 100, "symmetry": "Ag", "relative_intensity": null, "raman_active": true, "kinetic_energy": "Pd 72%"}, {"frequency_cm-1": 103, "symmetry": "Bg", "relative_intensity": null, "raman_active": true, "kinetic_energy": "K 67%, Pd 23%"}, {"frequency_cm-1": 113, "symmetry": "Bg", "relative_intensity": null, "raman_active": true, "kinetic_energy": "La 42%, Pd 39%"}, {"frequency_cm-1": 124, "symmetry": "Bu (⊥ b)", "relative_intensity": 0, "raman_active": false, "kinetic_energy": "K 76%, La 22%"}, {"frequency_cm-1": 128, "symmetry": "Au (∥ b)", "relative_intensity": 21, "raman_active": false, "kinetic_energy": "Pd 44%, La 32%"}, {"frequency_cm-1": 130, "symmetry": "Ag", "relative_intensity": null, "raman_active": true, "kinetic_energy": "Pd 63%, K 27%"}, {"frequency_cm-1": 136, "symmetry": "Bu (⊥ b)", "relative_intensity": 10, "raman_active": false, "kinetic_energy": "Pd 53%, K 30%, La 15%"}, {"frequency_cm-1": 147, "symmetry": "Ag", "relative_intensity": null, "raman_active": true, "kinetic_energy": "K 62%, La 19%, Pd 17%"}, {"frequency_cm-1": 169, "symmetry": "Bu (⊥ b)", "relative_intensity": 16, "raman_active": false, "kinetic_energy": "Pd 35%, K 32%, La 26%"}, {"frequency_cm-1": 171, "symmetry": "Ag", "relative_intensity": null, "raman_active": true, "kinetic_energy": "K 70%, O 18%"}, {"frequency_cm-1": 179, "symmetry": "Bu (⊥ b)", "relative_intensity": 5, "raman_active": false, "kinetic_energy": "K 36%, La 33%, Pd 22%"}, {"frequency_cm-1": 188, "symmetry": "Ag", "relative_intensity": null, "raman_active": true, "kinetic_energy": "O 44%, La 38%, K 17%"}, {"frequency_cm-1": 216, "symmetry": "Ag", "relative_intensity": null, "raman_active": true, "kinetic_energy": "La 49%, O 38%"}, {"frequency_cm-1": 255, "symmetry": "Bu (⊥ b)", "relative_intensity": 10, "raman_active": false, "kinetic_energy": "O 93%"}, {"frequency_cm-1": 255, "symmetry": "Bg", "relative_intensity": null, "raman_active": true, "kinetic_energy": "O 99%"}, {"frequency_cm-1": 263, "symmetry": "Ag", "relative_intensity": null, "raman_active": true, "kinetic_energy": "O 95%"}, {"frequency_cm-1": 280, "symmetry": "Au (∥ b)", "relative_intensity": 3, "raman_active": false, "kinetic_energy": "O 97%"}, {"frequency_cm-1": 284, "symmetry": "Bu (⊥ b)", "relative_intensity": 16, "raman_active": false, "kinetic_energy": "O 95%"}, {"frequency_cm-1": 309, "symmetry": "Bu (⊥ b)", "relative_intensity": 26, "raman_active": false, "kinetic_energy": "O 90%"}, {"frequency_cm-1": 311, "symmetry": "Au (∥ b)", "relative_intensity": 28, "raman_active": false, "kinetic_energy": "O 92%"}, {"frequency_cm-1": 328, "symmetry": "Ag", "relative_intensity": null, "raman_active": true, "kinetic_energy": "O 97%"}, {"frequency_cm-1": 340, "symmetry": "Bg", "relative_intensity": null, "raman_active": true, "kinetic_energy": "O 93%"}, {"frequency_cm-1": 349, "symmetry": "Bu (⊥ b)", "relative_intensity": 17, "raman_active": false, "kinetic_energy": "O 88%"}, {"frequency_cm-1": 362, "symmetry": "Ag", "relative_intensity": null, "raman_active": true, "kinetic_energy": "O 95%"}, {"frequency_cm-1": 453, "symmetry": "Bu (⊥ b)", "relative_intensity": 90, "raman_active": false, "kinetic_energy": "O 86%", "motion": "stretches Pd–O"}, {"frequency_cm-1": 475, "symmetry": "Ag", "relative_intensity": null, "raman_active": true, "kinetic_energy": "O 87%", "motion": "stretches Pd–O"}, {"frequency_cm-1": 522, "symmetry": "Bu (⊥ b)", "relative_intensity": 12, "raman_active": false, "kinetic_energy": "O 100%", "motion": "stretches Pd–O"}, {"frequency_cm-1": 527, "symmetry": "Ag", "relative_intensity": null, "raman_active": true, "kinetic_energy": "O 100%", "motion": "stretches Pd–O"}, {"frequency_cm-1": 601, "symmetry": "Bg", "relative_intensity": null, "raman_active": true, "kinetic_energy": "O 86%", "motion": "stretches Pd–O"}, {"frequency_cm-1": 607, "symmetry": "Au (∥ b)", "relative_intensity": 100, "raman_active": false, "kinetic_energy": "O 86%", "motion": "stretches Pd–O"}]}, "structure": {"cell": {"a": 13.437, "b": 3.987, "c": 7.455, "beta": 105.69}, "sites": [["K", "4i", 0.1415, 0, 0.0654], ["La", "4i", 0.1504, 0, 0.5843], ["Pd", "4i", 0.4935, 0, 0.728], ["O", "4i", 0.0069, 0, 0.3028], ["O", "4i", 0.3338, 0, 0.6375], ["O", "4i", 0.3492, 0, 0.2132]], "relaxed_in": "r²SCAN", "starting_structure": "a measured one from the Crystallography Open Database"}, "ground_state": {"method": "r²SCAN", "program": "dft", "energy_above_hull_meV_per_atom": 0, "magnetic_order": "none"}, "notes_on_the_results": {"notes": ["The second strongest line, at 453 cm⁻¹, is 90% as strong as the strongest, so a small error could make them change places.", "The Born charges, as means over directions and each element's atoms, are 1.27 for K, 4.02 for La, 1.48 for Pd and −2.26 for O. A line's dipole needn't follow from the mean Born charges, since their principal values run from 2.99 to 4.89 for La, from −0.50 to 2.71 for Pd and from −4.08 to −1.14 for O.", "The remaining notes are on the crystal's structure and ground state.", "In our tests on compounds of Rh, Ir, Pd, Pt or Au with oxygen or a halogen, so narrow a gap in r²SCAN was typically 45 to 65% narrower than HSE06's, which may itself be too wide."]}, "run_times": {"this_property": ["r²SCAN DFPT Γ-point phonons, permittivity and Born charges with their ground state (12 atoms, 128 k-points, further k-points of its own for the field's response): 4.6 min on 16 vCPUs (Intel Xeon)."]}}